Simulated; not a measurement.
{"formula": "Ti2Pt2SnGe", "space_group": "Pm", "property": "Mössbauer parameters", "of": {"nucleus": "119Sn"}, "method": {"name": "r²SCAN", "program": "dft", "known_error": "In our tests its isomer shifts missed 27 measured ones by 0.12 mm/s on average, and its splittings were typically a quarter off, and too large for tin(II)."}, "notes": ["The parameters are for atoms at rest. Velocities are for the γ ray of 23.87 keV. The splitting has the sign of eQVzz, for the excited level's tabulated quadrupole moment Q of −132 mb (Stone, IAEA, INDC(NDS)-0833, 2021). A site's number counts its element's sites in the structure's order.", "The isomer shift is against CaSnO₃ or SnO₂, from the density at the nucleus by a straight line that is fitted to the measured shifts of 27 sites. How well it ranks similar crystals hasn't been tested.", "Spin–orbit coupling is left out, which can move the gradients at and beside Pt and Sn. In our tests it moved some heavy elements' by next to nothing, and Bi's in Bi₂Se₃ by over half.", "Where the asymmetry is near 1, the signs and Vzz's axis say little.", "The remaining notes are on the crystal's structure and ground state.", "In an intermetallic compound, boride, carbide or silicide of a transition metal, the gap in r²SCAN can be too wide as well as too narrow.", "With spin–orbit coupling a gap in r²SCAN is usually too narrow, so it needn't be nearer the real one than the gap without."], "caution": "The crystal's structure or ground state is in some doubt; see the notes after the results.", "values": {"sites": {"Sn1": {"isomer_shift_mm_per_s": 1.46, "quadrupole_splitting_mm_per_s": 0.05, "Vzz_1e21_V_per_m2": -0.59, "asymmetry": 0.29, "Vzz_axis": "at 18° to its shortest bond (to Pt)"}, "Sn2": {"isomer_shift_mm_per_s": 1.45, "quadrupole_splitting_mm_per_s": 0.17, "Vzz_1e21_V_per_m2": -1.8, "asymmetry": 0.96, "Vzz_axis": "at 19° to its shortest bond (to Pt)"}, "Sn3": {"isomer_shift_mm_per_s": 1.46, "quadrupole_splitting_mm_per_s": -0.14, "Vzz_1e21_V_per_m2": 1.73, "asymmetry": 0.18, "Vzz_axis": "at 86° to its shortest bond (to Pt)"}, "Sn4": {"isomer_shift_mm_per_s": 1.45, "quadrupole_splitting_mm_per_s": -0.15, "Vzz_1e21_V_per_m2": 1.67, "asymmetry": 0.81, "Vzz_axis": "towards a neighbouring Pt"}}, "mean_isomer_shift_mm_per_s": 1.46}, "structure": {"cell": {"a": 10.514, "b": 4.29, "c": 10.526, "beta": 109.48}, "sites": [["Ti", "1a", 0, 0, 0], ["Ti", "1a", 0.2435, 0, 0.7521], ["Ti", "1a", 0.4926, 0, 0.4881], ["Ti", "1a", 0.7494, 0, 0.2471], ["Ti", "1b", 0.1206, 0.5, 0.3655], ["Ti", "1b", 0.3693, 0.5, 0.1218], ["Ti", "1b", 0.6267, 0.5, 0.8766], ["Ti", "1b", 0.8681, 0.5, 0.6213], ["Pt", "1a", 0.2421, 0, 0.9986], ["Pt", "1a", 0.4968, 0, 0.7473], ["Pt", "1a", 0.738, 0, 0.4892], ["Pt", "1a", 0.9986, 0, 0.2421], ["Pt", "1b", 0.1192, 0.5, 0.6302], ["Pt", "1b", 0.3688, 0.5, 0.3628], ["Pt", "1b", 0.6299, 0.5, 0.129], ["Pt", "1b", 0.8788, 0.5, 0.8791], ["Sn", "1a", 0.4973, 0, 0.9994], ["Sn", "1a", 0.7478, 0, 0.7465], ["Sn", "1a", 0.9956, 0, 0.496], ["Sn", "1b", 0.3692, 0.5, 0.6192], ["Ge", "1a", 0.2459, 0, 0.2451], ["Ge", "1b", 0.1215, 0.5, 0.8749], ["Ge", "1b", 0.6198, 0.5, 0.3696], ["Ge", "1b", 0.8741, 0.5, 0.1229]], "relaxed_in": "r²SCAN", "starting_structure": "a calculated one from the Open Quantum Materials Database"}, "ground_state": {"method": "r²SCAN", "program": "dft", "energy_above_hull_meV_per_atom": 16, "magnetic_order": "none"}, "notes_on_the_results": {"notes": ["By Löwdin's projections, Sn2's valence shell holds 1.42 s and 3.20 p electrons, of which the p orbital along the axis of Vzz holds 1.07 electrons, and the two across it 1.06 each on average; Sn3's valence shell holds 1.43 s and 3.20 p electrons, of which the p orbital along the axis of Vzz holds 1.06 electrons, and the two across it 1.07 each on average; Sn4's valence shell holds 1.43 s and 3.20 p electrons, of which the p orbital along the axis of Vzz holds 1.06 electrons, and the two across it 1.07 each on average. These counts move charge from anions to cations, so they compare only between sites with like neighbours, and to about 0.03 electron. In our tests an imbalance of under 0.2 electron followed the gradient poorly. In a few test crystals an s electron was worth about +3.6 mm/s of shift, and a p electron −0.4.", "The remaining notes are on the crystal's structure and ground state.", "The ground state's band edges weren't searched for again with spin–orbit coupling, so its gap with that may be too wide."]}, "run_times": {"this_property": ["r²SCAN single point with electric field gradients (24 atoms, 84 k-points): 34 s on 16 vCPUs (AMD EPYC).", "r²SCAN single point (24 atoms, 84 k-points): 49 s on 16 vCPUs (AMD EPYC).", "Together these used 22 vCPU-minutes."]}}